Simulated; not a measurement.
{"formula": "Cu3SbS3", "space_group": "P2_12_12_1", "property": "Seebeck coefficient against doping and temperature", "of": {"carriers": "holes"}, "method": {"name": "Boltzmann equation at a constant relaxation time, on r²SCAN's bands with spin–orbit coupling", "program": "The DFT code and BoltzTraP2 26.3.1", "known_error": "In our only tests with gaps over 1 eV in r²SCAN, on three oxides and TiCoSb, whose gaps reach 2.2 eV, it fell short of all 14 measured coefficients, typically by a third. Our checks add no k-points between the lines that a note describes, so a value can occasionally be off by several times what they show, above all where many bands cross near an edge, as in a supercell."}, "notes": ["Each mass is that of one parabolic band with as many holes and the same conductivity or Seebeck coefficient. Those are of the holes alone, and count the undoped crystal's own among them.", "The values without an axis are for grains of all orientations side by side.", "While one sign of carrier conducts, the coefficient depends on how the relaxation time changes with energy, and not on its length. The second set of values has scattering in proportion to the density of states, which in doped crystals missed measurements by more, nearly always falling short, and sometimes had the wrong sign.", "Doping only moves the Fermi level in the static crystal's bands, which is crude at 10²¹ per cm³. Phonon drag and polarons are left out, and whether the crystal can be so doped or so heated isn't calculated.", "The remaining notes are on the crystal's structure and ground state.", "r²SCAN puts Cu's and Ag's filled d levels too high, so such a compound's gap is typically 0.6 to 1.1 eV too narrow, and can close."], "caution": "Some of these results are doubtful; see the notes after them.", "values": {"net_doping_per_cm3": [1e+18, 1e+19, 1e+20, 1e+21], "seebeck_coefficient_microvolt_per_K": {"300 K": [550, 355, 184, 83], "600 K": [685, 487, 296, 131], "900 K": [512, 544, 351, 166]}, "seebeck_coefficient_with_scattering_by_density_of_states_microvolt_per_K": {"300 K": [466, 270, 93, 21], "600 K": [581, 384, 193, 50], "900 K": [458, 453, 260, 88]}, "seebeck_coefficient_by_axis_microvolt_per_K": {"a": {"300 K": [570, 375, 204, 90], "600 K": [704, 506, 313, 142], "900 K": [569, 558, 364, 175]}, "b": {"300 K": [547, 351, 170, 55], "600 K": [666, 468, 277, 130], "900 K": [290, 539, 351, 179]}, "c": {"300 K": [536, 340, 171, 80], "600 K": [671, 473, 283, 118], "900 K": [513, 530, 336, 150]}}, "conductivity_over_relaxation_time_1e18_per_ohm_m_s": {"300 K": [0.019, 0.19, 1.7, 12], "600 K": [0.013, 0.13, 1.2, 9.7], "900 K": [0.012, 0.093, 0.91, 7.6]}, "conductivity_over_relaxation_time_by_axis_1e18_per_ohm_m_s": {"a": {"300 K": [0.021, 0.21, 2.0, 17], "600 K": [0.017, 0.17, 1.7, 14], "900 K": [0.016, 0.13, 1.3, 12]}, "b": {"300 K": [0.007, 0.069, 0.63, 3.0], "600 K": [0.0042, 0.042, 0.4, 2.7], "900 K": [0.0043, 0.029, 0.28, 2.3]}, "c": {"300 K": [0.028, 0.28, 2.4, 16], "600 K": [0.017, 0.17, 1.6, 12], "900 K": [0.015, 0.12, 1.1, 9.1]}}, "undoped_seebeck_coefficient_microvolt_per_K": {"600 K": -320, "900 K": -291}, "undoped_seebeck_coefficient_with_scattering_by_density_of_states_microvolt_per_K": {"600 K": -124, "900 K": -252}, "undoped_seebeck_coefficient_by_axis_microvolt_per_K": {"a": {"600 K": -224, "900 K": -185}, "b": {"600 K": -698, "900 K": -548}, "c": {"600 K": -239, "900 K": -271}}, "undoped_conductivity_over_relaxation_time_1e18_per_ohm_m_s": {"600 K": 0.00011, "900 K": 0.0085}, "undoped_conductivity_over_relaxation_time_by_axis_1e18_per_ohm_m_s": {"a": {"600 K": 0.00013, "900 K": 0.01}, "b": {"600 K": 6.2e-05, "900 K": 0.005}, "c": {"600 K": 0.00014, "900 K": 0.01}}, "undoped_carriers_of_each_sign_per_cm3": {"600 K": 3100000000000000.0, "900 K": 2.9e+17}, "fermi_level_below_the_valence_band_top_eV": {"300 K": [-0.1, -0.04, 0.03, 0.15], "600 K": [-0.27, -0.16, -0.03, 0.12], "900 K": [-0.48, -0.31, -0.13, 0.08]}, "conductivity_mass_in_electron_masses": {"300 K": [1.5, 1.5, 1.7, 2.4], "600 K": [2.2, 2.2, 2.3, 2.9], "900 K": [3.0, 3.0, 3.1, 3.7]}, "seebeck_mass_in_electron_masses": {"300 K": [1.5, 1.6, 1.8, 2.9], "600 K": [2.2, 2.2, 2.3, 2.5], "900 K": [2.3, 2.4, 2.4, 2.4]}, "highest_power_factor_over_relaxation_time_1e10_W_per_m_K2_s": {"300 K": 8.4, "600 K": 17, "900 K": 21}, "doping_at_that_power_factor_per_cm3": {"300 K": 7e+20, "600 K": 7e+20, "900 K": 8e+20}, "seebeck_coefficient_at_that_power_factor_microvolt_per_K": {"300 K": 96, "600 K": 159, "900 K": 180}, "with_a_coefficient_of_at_least_100_microvolt_per_K": {"highest_power_factor_over_relaxation_time_1e10_W_per_m_K2_s": {"300 K": 8.4}, "doping_at_that_power_factor_per_cm3": {"300 K": 7e+20}, "seebeck_coefficient_at_that_power_factor_microvolt_per_K": {"300 K": 100}}, "gap_of_these_bands_eV": 1.17}, "structure": {"cell": {"a": 6.503, "b": 8.031, "c": 10.268}, "sites": [["Cu", "4a", 0.0141, 0.0757, 0.0368], ["Cu", "4a", 0.0578, 0.6692, 0.0935], ["Cu", "4a", 0.1315, 0.8685, 0.4141], ["Sb", "4a", 0.1142, 0.7267, 0.7636], ["S", "4a", 0.1, 0.3164, 0.9263], ["S", "4a", 0.0988, 0.3379, 0.5553], ["S", "4a", 0.123, 0.0498, 0.2472]], "relaxed_in": "r²SCAN", "starting_structure": "a calculated one from the Materials Project"}, "ground_state": {"method": "r²SCAN", "program": "dft", "energy_above_hull_meV_per_atom": 39, "magnetic_order": "none"}, "notes_on_the_results": {"notes": ["The undoped crystal's own electrons and holes change the coefficient by 10 μV/K or more up to 10¹⁸ per cm³ at 900 K, and the second set's often at heavier doping and lower temperature too. Those values hang on the gap, and on giving electrons and holes the same relaxation time. r²SCAN usually makes a gap too narrow. HSE06 gives these bands a gap of 1.93 eV.", "The bands have a gap of 1.17 eV, against a gap of 1.22 eV without spin–orbit coupling.", "Within 0.3 eV of their top, the valence bands have maxima at Γ (one valley), at Γ (one valley, 0.09 eV lower), at a point near k = (0, 0.25, 0) (2 valleys, 0.17 eV lower) and at a point near k = (0.17, 0, 0.5) (2 valleys, in one spin–orbit branch, 0.23 eV lower). Here k is in the reciprocal axes of the conventional cell. Valleys with a barrier of under 15 meV between them count as one. Where the coupling parts the spins, a valley that is named for a point may lie beside it. Where two bands cross, the interpolation can make the crossing look like a valley.", "The sums count the calculated bands' states within 1.2 eV of the band edges, with BoltzTraP2's limit on the Fermi function's argument (fd._FD_XMAX) set to 60. For the second set, our script finds the mean squared velocity at each energy in bins of 0.005 meV, on up to eight randomly shifted k-meshes.", "BoltzTraP2 interpolated the bands from 428 k-points that symmetry leaves distinct, and misses further points near the edges by about 2 meV. The crystal's lattice planes lie up to 10.3 Å apart, so each k-point near a band edge was put on a line of 12 across the zone, at right angles to those planes. As a check, the sums were repeated with lines of half as many, and with a Fourier series that is smoother from one line to the next, each time with other random shifts. That changes the given tables of Seebeck coefficients and conductivities by 2% or less, with a coefficient's size taken as at least 86 μV/K and at most 500.", "The undoped values hang on the gap, and the coefficient above all on the assumption that electrons and holes have the same relaxation time. At 600 K they hold only for a perfect crystal, since a real one's defects can outnumber so few carriers. At 300 K so few carriers cross the gap that they aren't given.", "The highest power factor is sought among the dopings of 10¹⁷ to 10²¹ per cm³ that give the coefficient the carriers' own sign, and leave the Fermi level within 0.5 eV of the gap. At 300 K its coefficient is under 100 μV/K in size, so the carriers' own conduction of heat would leave a poor thermoelectric."]}, "run_times": {"this_property": ["r²SCAN+SOC single point with band energies, 4 runs (28 atoms, 24 k-points): from 2.6 min (bands at 20 k-points) to 7.3 min (bands at 102 k-points) on 16 vCPUs (Intel Xeon), summing to 20 min.", "r²SCAN+SOC single point with band energies, 3 runs (28 atoms, 24 k-points): from 2.9 min (bands at 76 k-points) to 8.5 min (bands at 77 k-points) on 16 vCPUs (Intel Xeon), summing to 19 min.", "BoltzTraP2, band interpolation and Boltzmann transport, 3 runs (28 atoms, 46 bands): from 23 s (428 irreducible k-points) to 25 s (355 irreducible k-points) on 4 vCPUs (AMD EPYC), summing to 72 s.", "BoltzTraP2, band interpolation and search for valleys (28 atoms, 46 bands, 204 irreducible k-points): 4 s on 4 vCPUs (AMD EPYC).", "Together these used 10 vCPU-hours."]}}